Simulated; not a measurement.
{"formula": "YVO4", "space_group": "I4_1/a", "property": "electric field gradients and quadrupole couplings", "method": {"name": "r²SCAN", "program": "dft", "known_error": "In our tests on 74 crystals, 83 quadrupole couplings of various elements lay typically 10% from the measured ones, and within 25% four times in five, though small ones can be far off."}, "notes": ["The gradients are for atoms at rest. Vzz is the tensor's principal value of largest size. A coupling is the size of eQVzz/h, for the isotope's tabulated quadrupole moment Q (Stone, IAEA, INDC(NDS)-0833, 2021).", "The remaining notes are on the crystal's structure and ground state.", "A real form can lie above another if it is made at high pressure or temperature. DFT can also misrank two forms, as r²SCAN puts rutile above anatase, and hcp Co above bcc.", "In our tests on thirteen oxides of pentavalent V, the gap in r²SCAN was from 13% narrower than the measured one to 30% wider, and more often wider."], "values": {"sites": {"Y": {"Vzz_1e21_V_per_m2": -3.49, "asymmetry": 0.0}, "V": {"Vzz_1e21_V_per_m2": 5.04, "asymmetry": 0.0, "Vzz_axis": "along c", "isotope": "51V", "quadrupole_coupling_size_MHz": 6.34, "highest_NQR_line_MHz": 1.36}, "O": {"Vzz_1e21_V_per_m2": 3.09, "asymmetry": 0.58, "isotope": "17O", "quadrupole_coupling_size_MHz": 1.91, "highest_NQR_line_MHz": 0.543}}}, "structure": {"origin_choice": 2, "cell": {"a": 5.027, "c": 11.205}, "sites": [["Y", "4a", 0, 0.25, 0.125], ["V", "4b", 0, 0.25, 0.625], ["O", "16f", 0.1447, 0.0034, 0.2946]], "relaxed_in": "r²SCAN", "starting_structure": "a calculated one from the Materials Project"}, "ground_state": {"method": "r²SCAN", "program": "dft", "energy_above_hull_meV_per_atom": 23, "magnetic_order": "none"}, "notes_on_the_results": {"notes": ["By Löwdin's projections, V's d orbitals hold 3.22 electrons, and dxy + dx²−y² − (dxz + dyz)/2 − dz² is +0.08, with z along the axis of Vzz. These counts move charge from anions to cations, so they compare only between sites with like neighbours, and to about 0.03 electron. A positive imbalance makes Vzz more positive, but uneven p orbitals, which aren't counted, often outweigh it.", "The remaining notes are on the crystal's structure and ground state.", "The crystal lies 23 meV per atom above another structure of this formula, a measured one (COD 9009764) in space group I4_1/amd."]}, "run_times": {"this_property": ["r²SCAN single point with electric field gradients (12 atoms, 256 k-points): 21 s on 4 vCPUs (Intel Xeon).", "r²SCAN single point (12 atoms, 256 k-points): 12 s on 4 vCPUs (Intel Xeon).", "Together these used 2.2 vCPU-minutes."]}}